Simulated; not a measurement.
{"material": "amorphous SiO₂/largely crystalline HfO₂ with an oxide layer of 50% Ca and 50% Ce, at 10.9×10¹⁴ cations/cm²", "family": "thinner and thicker dipole layers between amorphous silica and largely crystalline hafnia", "design": {"dopant": "Ca", "codopant": "Ce", "share": 50, "cations": 12}, "added_cations_1e14_per_cm2": {"Ca": 5.44, "Ce": 5.44}, "method": "Learned potentials made this structure. NEP89 quenched the two films, and PET-MAD relaxed them, and then, with every mass set to 25 u, melted the middle of the stack at 5000 K, held it at 3200 K for 4.5 ps, cooled it to 1400 K in 9 ps and then to 100 K, and relaxed it. r²SCAN at 500 eV (PAW, Γ point, dipole correction) then relaxed it for up to 12 steps, towards 0.12 eV/Å. Atoms tagged 0 stayed where the potentials put them, and those tagged 2 moved as one body. The undoped stacks' and crystalline oxides' values were calculated beforehand in the DFT code, with the same PAW files. A threshold shift is the vacuum step of a blank, which is the same stack with a layer of HfO₂, less this stack's. The blank's layer has as many cations as this one. What HSE06 adds to the blank is taken from a blank with eight. No cell was tested for whether bonds still join the silica to the hafnia.", "check_against_measurements": "At this dose the method failed its check. With La, Al and Y, mean shifts from the blank were 0.37 V off, where predicting no shift gives 0.29, though the three came out in the measured order. From the stack with no layer, which wasn't the check's zero, they were 0.20 V off. The measured values were interpolated or scaled from other doses, and the other elements and quantities are unchecked at this one. No measured shift was compared for Ca. No measured shift was compared for Ce.", "limits": "There is no silicon channel, gate metal or fixed charge, and the layer was put at the interface by hand. The potentials have no explicit long-range electrostatics. PET-MAD's energies favour large dipoles more than r²SCAN's do, so it probably exaggerates differences between layers. The slab's free faces can set its gap. The melt's height is fixed by an assumed volume for each oxide, which the added thickness mostly repeats.", "note": "This is one small glass. Its step scatters from glass to glass by 0.6 to 1.2 V, depending on the layer, so only the mean of many is a prediction. A state's shares are as the DFT code divides it among the atoms, and another division would give other shares.", "zero_of_the_shifts": "The blank only adds HfO₂ to HfO₂, which should shift nothing, yet its vacuum step lies 0.41 ± 0.05 V from that of the stack with no layer, for an unknown cause. So the zero of these shifts is unsure by about that much, and those from the blank were mostly more negative than the measured ones.", "threshold_shift_of_all_cells_V": {"mean": -0.842, "standard_error": 0.06, "cells": 122, "mean_from_the_stack_with_no_layer": -0.416}, "r2SCAN": {"vacuum_step_hafnia_less_silica_eV": -1.213, "slab_gap_eV": 1.147, "highest_filled_state_shares": {"O": 0.94, "Si": 0.03, "Hf": 0.0, "Ce": 0.01, "Ca": 0.03}, "lowest_empty_state_shares": {"O": 0.04, "Si": 0.0, "Hf": 0.0, "Ce": 0.96, "Ca": 0.0}, "threshold_shift_V": 0.512, "largest_force_left_eV_per_angstrom": 0.102, "dopants": {"Ca": {"effective_coordination_number": 4.45, "oxygen_bond_angstrom": 2.324, "share_of_its_oxygens_on_Si": 0.67, "share_of_its_oxygens_on_Hf": 0.44}, "Ce": {"effective_coordination_number": 4.94, "oxygen_bond_angstrom": 2.253, "share_of_its_oxygens_on_Si": 0.5, "share_of_its_oxygens_on_Hf": 0.53}}, "Si_O_Si_bridges": 35, "oxygens_on_one_Si": 27, "O_O_bonds": 0}, "structure_from_the_learned_potentials": {"cell_angstrom": [10.5, 10.5, 31.0], "elements": "O O O O O O Si Si O Si Si O Si Si O O O Si O O O O O Si O Si O O O O O O Si O O Si Si Si O Si O O O O Si O O O Si O O Si Si Si O Si O O O Si O Si O O O Si O O O Si O O O Hf O Hf O O Hf O O O O O Hf Hf O O O O O O Hf O Hf O O O O Hf O O O O O O Hf Hf Hf Hf O O Hf O O O Hf Hf O O O Hf O O O Hf Hf Hf O Hf O O O Hf Hf O O Hf O O O O O Hf O O Ce Ca O Ca O O O Ca O O O O Ce O Ce O O Ce Ca Ce Ca O O Ce O O O Ca", "tags": "010010110101110000001111100001100101110110010101000011100010001111111111211221122212122212112112111122211112121122222122212122222121121112112111111111111111111111111111111111", "positions_angstrom": [[6.141, 8.973, 7.716], [0.34, 4.16, 13.391], [9.391, 1.949, 9.476], [10.166, 5.298, 6.67], [1.206, 7.831, 10.246], [6.963, 2.756, 8.828], [8.403, 3.245, 9.676], [1.557, 9.506, 17.344], [1.742, 6.793, 5.898], [4.453, 8.641, 10.899], [8.683, 5.002, 7.276], [8.654, 0.482, 11.543], [8.054, 7.102, 11.46], [7.07, 3.762, 15.658], [5.403, 3.307, 6.871], [3.148, 7.397, 8.075], [1.824, 9.548, 8.399], [3.17, 6.574, 6.67], [3.683, 3.306, 8.848], [4.172, 9.455, 9.465], [5.62, 9.573, 11.488], [9.545, 6.583, 11.174], [7.15, 6.5, 10.249], [2.833, 3.466, 10.316], [4.714, 7.089, 10.646], [0.199, 6.823, 6.42], [8.494, 9.266, 6.992], [4.538, 7.1, 5.942], [6.724, 8.22, 5.421], [8.071, 2.747, 16.498], [7.551, 6.47, 12.856], [7.877, 6.436, 7.055], [0.592, 8.653, 8.986], [1.238, 3.54, 10.091], [10.077, 9.801, 9.469], [9.062, 0.432, 9.977], [1.58, 8.254, 11.819], [7.159, 10.146, 12.045], [7.638, 0.006, 9.23], [6.91, 6.217, 14.294], [3.164, 8.765, 11.85], [3.407, 5.007, 6.922], [8.854, 4.558, 8.849], [0.804, 5.788, 15.502], [5.357, 8.448, 6.359], [0.728, 9.44, 12.402], [4.016, 9.436, 6.701], [2.819, 4.769, 14.358], [8.147, 7.855, 6.21], [7.968, 3.675, 6.59], [6.979, 1.038, 6.883], [7.304, 10.127, 7.704], [0.188, 7.21, 15.935], [5.684, 5.83, 10.286], [6.408, 2.929, 14.431], [4.506, 4.257, 7.837], [0.11, 7.644, 7.822], [5.345, 5.358, 8.751], [9.486, 0.419, 15.34], [3.329, 9.028, 8.149], [9.567, 7.525, 5.442], [6.842, 2.643, 7.218], [8.423, 3.642, 11.197], [8.758, 9.298, 20.6], [6.114, 4.337, 16.841], [1.628, 3.018, 19.068], [5.579, 4.61, 11.348], [3.587, 2.353, 11.241], [7.906, 8.697, 11.577], [1.263, 4.39, 14.704], [4.91, 1.478, 16.785], [1.521, 6.847, 12.626], [10.33, 3.614, 25.578], [8.125, 9.202, 15.225], [2.89, 7.474, 21.442], [10.329, 10.304, 24.052], [5.079, 9.186, 23.765], [4.486, 9.218, 15.781], [5.558, 5.811, 18.225], [5.078, 6.464, 23.566], [5.08, 3.934, 23.756], [6.827, 3.614, 25.575], [4.086, 2.357, 21.24], [8.579, 9.189, 23.759], [5.054, 0.575, 21.216], [6.829, 5.052, 24.046], [10.331, 6.42, 25.517], [10.327, 1.17, 25.529], [5.015, 6.061, 20.196], [1.578, 9.184, 23.76], [0.052, 9.743, 17.879], [3.38, 5.024, 21.99], [1.578, 7.712, 25.149], [4.645, 9.15, 20.569], [5.004, 4.093, 21.182], [8.58, 3.939, 23.763], [9.869, 2.469, 21.436], [1.687, 3.721, 20.564], [3.043, 0.114, 21.917], [5.021, 7.48, 21.548], [5.087, 1.213, 23.568], [8.579, 6.466, 23.563], [3.326, 8.86, 25.579], [6.894, 7.734, 21.89], [2.847, 3.101, 18.037], [8.868, 6.653, 19.85], [8.465, 3.93, 21.172], [1.579, 2.465, 25.154], [8.829, 7.562, 21.573], [5.078, 7.713, 25.152], [1.452, 1.439, 19.623], [6.798, 4.826, 21.952], [10.331, 5.05, 24.046], [3.33, 6.417, 25.521], [1.583, 6.461, 23.563], [10.327, 8.861, 25.576], [3.329, 10.298, 24.051], [1.538, 5.873, 21.33], [6.828, 6.42, 25.52], [6.829, 8.862, 25.578], [8.58, 1.219, 23.568], [1.328, 1.883, 21.591], [1.581, 3.932, 23.759], [1.099, 6.039, 19.411], [3.33, 3.611, 25.576], [3.33, 5.05, 24.046], [8.578, 7.716, 25.148], [5.08, 2.466, 25.15], [3.332, 1.169, 25.52], [8.603, 0.735, 21.103], [1.575, 1.212, 23.571], [0.409, 7.752, 21.468], [9.86, 8.15, 14.925], [6.829, 10.304, 24.053], [3.034, 2.079, 16.288], [0.118, 0.141, 21.838], [0.256, 3.498, 18.309], [8.579, 2.466, 25.155], [6.845, 0.038, 21.983], [8.376, 4.226, 19.252], [6.833, 1.172, 25.528], [10.143, 5.171, 21.916], [6.516, 7.537, 18.321], [9.923, 5.443, 18.62], [7.343, 9.865, 16.885], [6.431, 1.221, 12.097], [4.381, 3.865, 13.014], [8.544, 8.622, 18.508], [2.96, 4.787, 11.305], [0.816, 10.03, 14.394], [5.617, 0.607, 19.283], [5.369, 3.859, 19.232], [1.236, 3.072, 15.66], [3.6, 6.866, 15.158], [2.654, 9.245, 18.477], [9.75, 6.9, 17.225], [7.218, 10.037, 13.708], [3.662, 2.144, 14.381], [1.869, 9.149, 20.732], [1.887, 0.371, 16.438], [9.792, 1.429, 17.189], [7.032, 7.522, 15.231], [4.198, 6.778, 17.298], [0.599, 5.201, 11.465], [8.188, 2.429, 12.931], [5.065, 9.108, 17.654], [5.248, 1.282, 10.253], [7.838, 5.02, 14.975], [7.163, 2.376, 20.906], [6.49, 2.259, 18.362], [1.505, 8.226, 16.238], [5.359, 5.744, 14.161], [8.64, 1.112, 18.998], [5.436, 0.774, 14.588]]}, "structure_after_r2SCAN": {"cell_angstrom": [10.5, 10.5, 31.0], "elements": "O O O O O O Si Si O Si Si O Si Si O O O Si O O O O O Si O Si O O O O O O Si O O Si Si Si O Si O O O O Si O O O Si O O Si Si Si O Si O O O Si O Si O O O Si O O O Si O O O Hf O Hf O O Hf O O O O O Hf Hf O O O O O O Hf O Hf O O O O Hf O O O O O O Hf Hf Hf Hf O O Hf O O O Hf Hf O O O Hf O O O Hf Hf Hf O Hf O O O Hf Hf O O Hf O O O O O Hf O O Ce Ca O Ca O O O Ca O O O O Ce O Ce O O Ce Ca Ce Ca O O Ce O O O Ca", "tags": "010010110101110000001111100001100101110110010101000011100010001111111111211221122212122212112112111122211112121122222122212122222121121112112111111111111111111111111111111111", "positions_angstrom": [[6.141, 8.973, 7.716], [0.154, 4.071, 13.192], [9.391, 1.949, 9.476], [10.166, 5.298, 6.67], [1.216, 7.782, 10.216], [6.963, 2.756, 8.828], [8.392, 3.238, 9.664], [1.203, 9.341, 17.169], [1.742, 6.793, 5.898], [4.433, 8.619, 10.885], [8.683, 5.002, 7.276], [8.655, 0.47, 11.557], [7.99, 7.11, 11.448], [6.777, 3.622, 15.512], [5.403, 3.307, 6.871], [3.148, 7.397, 8.075], [1.824, 9.548, 8.399], [3.17, 6.574, 6.67], [3.683, 3.306, 8.848], [4.172, 9.455, 9.465], [5.586, 9.54, 11.479], [9.5, 6.641, 11.187], [7.109, 6.511, 10.224], [2.746, 3.429, 10.249], [4.666, 7.058, 10.652], [0.199, 6.823, 6.42], [8.494, 9.266, 6.992], [4.538, 7.1, 5.942], [6.724, 8.22, 5.421], [7.735, 2.56, 16.334], [7.43, 6.433, 12.802], [7.877, 6.436, 7.055], [0.592, 8.653, 8.986], [1.173, 3.564, 9.962], [10.077, 9.801, 9.469], [9.063, 0.433, 9.988], [1.576, 8.25, 11.779], [7.103, 10.161, 11.969], [7.638, 0.006, 9.23], [6.698, 6.107, 14.18], [3.151, 8.758, 11.837], [3.407, 5.007, 6.922], [8.854, 4.558, 8.849], [0.444, 5.63, 15.334], [5.357, 8.448, 6.359], [0.709, 9.477, 12.23], [4.016, 9.436, 6.701], [2.575, 4.674, 14.261], [8.147, 7.855, 6.21], [7.968, 3.675, 6.59], [6.979, 1.038, 6.883], [7.304, 10.127, 7.704], [-0.165, 7.065, 15.718], [5.656, 5.808, 10.29], [6.122, 2.826, 14.259], [4.506, 4.257, 7.837], [0.11, 7.644, 7.822], [5.345, 5.358, 8.751], [9.238, 0.235, 15.308], [3.329, 9.028, 8.149], [9.567, 7.525, 5.442], [6.842, 2.643, 7.218], [8.385, 3.667, 11.172], [8.207, 9.054, 20.39], [5.791, 4.216, 16.646], [1.188, 2.86, 18.818], [5.521, 4.56, 11.302], [3.435, 2.284, 11.177], [7.868, 8.704, 11.578], [1.018, 4.276, 14.546], [4.585, 1.378, 16.6], [1.52, 6.891, 12.664], [9.765, 3.359, 25.297], [7.833, 9.082, 15.093], [2.312, 7.299, 21.204], [9.763, 10.05, 23.771], [4.514, 8.931, 23.484], [4.124, 9.132, 15.51], [5.088, 5.652, 17.981], [4.513, 6.209, 23.285], [4.514, 3.68, 23.475], [6.262, 3.36, 25.294], [3.575, 2.14, 20.915], [8.013, 8.935, 23.478], [4.508, 0.324, 20.916], [6.263, 4.798, 23.765], [9.766, 6.166, 25.236], [9.761, 0.916, 25.248], [4.419, 5.867, 19.917], [1.013, 8.93, 23.48], [-0.269, 9.532, 17.822], [2.837, 4.823, 21.718], [1.013, 7.457, 24.868], [4.158, 8.915, 20.304], [4.463, 3.899, 20.901], [8.014, 3.684, 23.482], [9.372, 2.232, 21.227], [1.167, 3.525, 20.32], [2.453, -0.109, 21.598], [4.441, 7.26, 21.294], [4.521, 0.958, 23.287], [8.014, 6.212, 23.282], [2.76, 8.606, 25.299], [6.321, 7.477, 21.653], [2.458, 2.955, 17.853], [8.353, 6.427, 19.573], [7.972, 3.687, 20.918], [1.014, 2.21, 24.873], [8.241, 7.298, 21.319], [4.513, 7.459, 24.871], [0.918, 1.277, 19.3], [6.266, 4.573, 21.667], [9.766, 4.796, 23.765], [2.764, 6.163, 25.24], [1.018, 6.207, 23.282], [9.762, 8.607, 25.295], [2.763, 10.044, 23.77], [0.999, 5.656, 21.086], [6.263, 6.166, 25.239], [6.264, 8.608, 25.297], [8.015, 0.964, 23.287], [0.824, 1.647, 21.312], [1.015, 3.677, 23.478], [0.598, 5.891, 19.167], [2.765, 3.357, 25.296], [2.764, 4.796, 23.766], [8.013, 7.462, 24.867], [4.515, 2.212, 24.869], [2.766, 0.915, 25.24], [8.069, 0.493, 20.893], [1.01, 0.957, 23.29], [-0.174, 7.52, 21.244], [9.533, 7.998, 14.677], [6.264, 10.05, 23.772], [2.687, 1.928, 16.097], [-0.392, -0.107, 21.529], [-0.149, 3.353, 18.008], [8.014, 2.212, 24.874], [6.283, -0.19, 21.718], [7.977, 3.968, 19.0], [6.268, 0.917, 25.248], [9.598, 4.943, 21.64], [6.071, 7.355, 18.134], [9.455, 5.268, 18.342], [6.962, 9.721, 16.721], [6.402, 1.228, 11.915], [4.203, 3.789, 12.934], [8.12, 8.425, 18.295], [2.881, 4.742, 11.249], [0.532, 9.92, 14.236], [5.159, 0.375, 19.024], [4.974, 3.692, 18.991], [0.954, 2.93, 15.452], [3.288, 6.865, 14.77], [2.311, 9.051, 18.277], [9.35, 6.774, 16.984], [7.036, 10.061, 13.632], [3.377, 2.019, 14.24], [1.229, 8.911, 20.437], [1.526, 0.231, 16.308], [9.455, 1.24, 17.132], [6.752, 7.401, 15.135], [3.822, 6.649, 16.968], [0.53, 5.22, 11.36], [8.085, 2.455, 12.878], [4.69, 8.933, 17.419], [5.141, 1.285, 10.17], [7.596, 4.87, 14.85], [6.696, 2.129, 20.621], [6.081, 2.07, 18.154], [1.127, 8.101, 16.045], [5.153, 5.648, 13.99], [8.205, 0.869, 18.812], [5.129, 0.633, 14.42]]}, "run_times": ["melt and quench of 2 cells with the learned potential PET-MAD, 64 runs (174 atoms): 2,897 to 6,172 s each on 4 vCPUs (AMD EPYC, Intel Xeon).", "r²SCAN relaxation, 128 runs (174 atoms): 492 to 6,508 s each on 16 vCPUs (AMD EPYC, Intel Xeon).", "HSE06 single point, 3 runs (174 atoms): 1,021 to 1,399 s each on 16 vCPUs (Intel Xeon)."]}